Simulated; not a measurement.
{"formula": "La2PrNdO4Se3", "space_group": "Amm2", "property": "relaxed structure and formation energy", "method": {"name": "r²SCAN", "program": "our DFT code", "known_error": "On compounds of trivalent lanthanides with 4f in the core in our tests, it missed measured volumes by 1.5% and five formation enthalpies by 0.1 eV per atom on average. Its competing phases and elements may have used any of our builds. Put on one zero, their energies agreed within 0.13 meV per atom in nine of ten, but about one magnetic run in fifty ended in another state."}, "notes": ["A learned potential took the relaxation's first steps, and DFT finished it. No distortion of lower symmetry was looked for, except any that an order of spins or orbitals brings, so the crystal may be unstable against one.", "The hull is built from a list of measured and predicted phases of these elements, in the same method. Most of those were relaxed by a learned potential and then loosely by DFT, which in a few left the potential's cell as it was.", "A label such as O1 counts that element's sites, in the structure's order.", "Our list of phases has no other structure of this formula, so none was compared.", "Pr and Nd are calculated as trivalent, with their 4f electrons held in the core, so those moments and levels are left out. Their PAW files are pslibrary's, regenerated with an added f projector that was set by agreement with VASP.", "Holding 4f in the core leaves false steps in formation energy from one lanthanide to the next. In our tests against measurement, and relative to La₂O₃, the sesquioxides in plain r²SCAN are bound too weakly by 0.4 eV for each Pr, 0.25 for Nd and 0.1 for Sm, and too strongly by up to 0.1 for Tb to Er and 0.2 for Tm. Gd's and Lu's, with 4f in the valence, are 0.15 and 0.2 too weak on that scale. The steps are smaller in alloys. The energy above the hull mostly cancels these steps. A frozen 4f shell overstates the lanthanides' contraction. In our r²SCAN tests against measured cells, insulators' volumes were typically 2% too large with Pr or Nd and 1 to 2% too small with Dy to Tm, against 0.5% too large with Y, La or Lu. Pr's filled 4f level can really lie above the anions' bands, and narrow the gap greatly. Pr₂O₃'s measured optical gap is 3.9 eV (quoted by Boust et al., arXiv:2110.00400), while in our test HSE06 gave 5.3 with Pr's 4f shell frozen.", "The gap in r²SCAN is typically 20 to 30% too narrow, by our tests."], "values": {"formation_energy_eV_per_atom": -3.066, "energy_above_hull_meV_per_atom": 0, "band_gap_eV": 1.86, "gap_is_direct": true, "least_direct_gap_eV": 1.86, "density_g_per_cm3": 6.28, "volume_Å3_per_atom": 20.78, "magnetic_order_without_4f_moments": "none", "dimensions_of_bonding": 3, "is_polar": true, "nearest_neighbours_Å": {"Pr–O": 2.34, "Nd–O": 2.37, "La–O": 2.39, "Se–Se": 2.48}, "neighbours": {"La": "4 O (1 at 2.39, 2 at 2.40 and 1 at 2.42 Å) and 4 Se (2 at 3.24 and 2 at 3.35 Å)", "Pr": "4 O (2 at 2.34 and 2 at 2.39 Å) and 2 Se at 3.18 Å [5 more Se at 4.09 to 4.12 Å]", "Nd": "4 O (2 at 2.37 and 2 at 2.40 Å) and 4 Se at 3.16 Å", "O1": "2 Pr at 2.34 Å and 2 La at 2.39 Å", "O2": "2 Nd at 2.40 Å and 2 La at 2.42 Å", "O3": "1 Nd at 2.37 Å, 1 Pr at 2.39 Å and 2 La at 2.40 Å", "Se1": "2 Se at 3.09 Å, 2 Pr at 3.18 Å and 4 La at 3.35 Å", "Se2": "2 Se at 2.48 and 3.09 Å, 2 Nd at 3.16 Å and 2 La at 3.24 Å"}, "shortest_distances_of_other_pairs_Å": {"La–Nd": 3.73, "La–Pr": 3.76}, "lowest_mixture_of_other_formulas": [{"formula": "La4O4Se3", "space_group": "Amm2", "share_of_atoms": 0.5, "formation_energy_eV_per_atom": -3.128, "structure_is_from": "the Materials Project"}, {"formula": "Nd4O4Se3", "space_group": "Amm2", "share_of_atoms": 0.25, "formation_energy_eV_per_atom": -3.022, "structure_is_from": "the Materials Project"}, {"formula": "Pr4O4Se3", "space_group": "Amm2", "share_of_atoms": 0.25, "formation_energy_eV_per_atom": -2.986, "structure_is_from": "the Materials Project"}], "energy_above_that_mixture_meV_per_atom": 0}, "structure": {"cell": {"a": 8.548, "b": 4.074, "c": 13.125}, "sites": [["La", "4c", 0.2381, 0, 0], ["Pr", "2a", 0, 0, 0.3162], ["Nd", "2b", 0.5, 0, 0.3333], ["O", "2a", 0, 0, 0.9041], ["O", "2b", 0.5, 0, 0.9294], ["O", "4c", 0.2453, 0, 0.4041], ["Se", "2a", 0, 0, 0.6298], ["Se", "4c", 0.3548, 0, 0.6758]], "relaxed_in": "r²SCAN", "before_relaxation": {"source": "a calculated one from the Open Quantum Materials Database", "space_group": "Amm2", "cell": {"a": 8.497, "b": 4.063, "c": 13.066}, "sites": [["La", "4c", 0.2386, 0, 0], ["Pr", "2a", 0, 0, 0.3154], ["Nd", "2b", 0.5, 0, 0.3316], ["O", "2a", 0, 0, 0.9038], ["O", "2b", 0.5, 0, 0.9292], ["O", "4c", 0.2452, 0, 0.4039], ["Se", "2a", 0, 0, 0.6303], ["Se", "4c", 0.3513, 0, 0.6756]]}}, "notes_on_the_results": {"notes": ["Through its 4 O and 4 Se, La shares faces with 3 La, edges with 3 Pr and 3 Nd, and corners with 3 La, 2 Pr and 2 Nd. Through its 4 O and 2 Se, Pr shares edges with 6 La and 2 Pr, and corners with 4 La and 2 Nd. Through its 4 O and 4 Se, Nd shares faces with 2 Nd, edges with 6 La, and corners with 4 La and 2 Pr.", "The formation energy is relative to double hcp La, double hcp Pr, double hcp Nd, O₂ molecules and trigonal Se.", "No moments survive from a start with parallel spins.", "The band gap is direct, at the zone-boundary point k = (0.5, 0, 0). Here k is in the reciprocal axes of the conventional cell."]}, "run_times": {"relaxation_and_ground_state": ["The learned potential PET-OMat, first guess at the structure, which DFT may not use (11 atoms): 10 s on 4 vCPUs (AMD EPYC).", "Our DFT code, r²SCAN single point, 2 runs (11 atoms): 27 s (48 k-points, spin-polarised) and 39 s (162 k-points) on 4 vCPUs (Intel Xeon).", "Our DFT code, r²SCAN relaxation (11 atoms, 48 k-points, 6 steps): 34 s on 4 vCPUs (Intel Xeon).", "Our DFT code, r²SCAN single point with band energies, 2 runs (11 atoms, 48 k-points): 23 s (bands at 20 k-points) and 44 s (bands at 72 k-points) on 4 vCPUs (Intel Xeon).", "Together these used 12 vCPU-minutes."]}}